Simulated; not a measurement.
{"molecule": "HfH2Cl2", "what": "How dichlorodihydridohafnium ionises, takes up an electron and breaks into ions, in the gas", "formula": "H2Cl2Hf", "about": "Each species is calculated as one molecule in vacuum, in its lowest form found. Molecules are chosen to fill series, and some have never been made.", "series": ["The ions of MH2Cl2, in the gas", "The ions of HfCl2X2, in the gas", "The ions of HfH2X2, in the gas", "The ions of HfHₙCl2, in the gas", "The ions of HfH₄₋ₙClₙ, in the gas", "The ions of HfH2Clₙ, in the gas", "Ions by the loss of H from MH2Cl2, in the gas", "Ions by the loss of X from HfCl2X2, in the gas", "Ions by the loss of H from HfH2X2, in the gas", "Ions by the loss of H from HfH₄₋ₙClₙ, in the gas", "Ions by the loss of H from HfH2Clₙ, in the gas", "Ions by the loss of Cl from MH2Cl2, in the gas", "Ions by the loss of Cl from HfCl2X2, in the gas", "Ions by the loss of X from HfH2X2, in the gas", "Ions by the loss of Cl from HfHₙCl2, in the gas", "Ions by the loss of Cl from HfH₄₋ₙClₙ, in the gas"], "method": {"program": "PySCF 2.15.1, with density fitting. Our own code converges most of its orbitals, by direct minimisation, moves the atoms, and does some of its sums in a faster order.", "structures": "Relaxed in ωB97X-D3(BJ) and def2-TZVP (def2-SVP on C and H past 12 atoms), with core potentials beyond Kr, and with diffuse s and p functions for an anion. Differences of its forces gave the harmonic vibrations. Hirshfeld's charges and spins rest on spherical, spin-restricted Hartree–Fock atoms in their ground configurations, with fractional fillings.", "search": "A neutral's shapes, conformers and spins were searched with the learned potential OrbMol-v2, and then with DFT. Each ion was relaxed in its likely spins, first in def2-SVP, from the neutral's structure, from forms that the potential proposed and, with up to 8 atoms, from stretched and bent ones. It's the lowest form that any start reached, even if its bonds changed. Other isomers weren't searched for, and may lie lower.", "energies": "Differences of single points on those structures, with all electrons and scalar relativity (X2C), in x2c-TZVPPall with diffuse s, p and d functions (on H, x2c-TZVPall with a diffuse s). Each electronic state is the lowest found in ωB97X-D3(BJ), and the other methods start from it. Open shells are unrestricted, and so is a singlet where that was found to lower it. The main method is ωB97M-V, whose VV10 term is added after convergence, and B2GP-PLYP is a double hybrid. Each species has the spin that is lowest in ωB97M-V, unless all three other functionals put another lower. PBE0, and r²SCAN more so, tend to spread a hole or an extra electron too widely, which makes such ions too stable. An anion counts only if it holds its electron, in ωB97M-V and at its own structure, since the energy of one that doesn't depends on the basis.", "CCSD(T)": "On BHandHLYP's determinant of the same state, in x2c-QZVPPall with diffuse s to f functions (on H, x2c-TZVPPall with diffuse s and p). The empty orbitals are cut to the natural ones with fillings over about 10⁻⁴, and MP2 adds the rest. The valence is correlated, with the outer core of groups 1 to 12 and the filled d shell of groups 13 and 14. It isn't extrapolated to a complete basis.", "shared_terms": "Every method's value includes the same spin–orbit shift, from two-component X2C with Boettger's screening, in a split-valence basis, with 30% exact and 70% non-collinear Slater exchange, whose spin part is scaled where a transition metal's spin would otherwise change. In tests that scaling itself lowered a state by up to 0.14 eV (2% of an ionisation energy), and which states had it isn't recorded. The shift can also miss much of a degenerate level's lowering, which matters most in small radicals of heavy metals. Adiabatic values and thresholds are for 0 K, with the same unscaled zero-point energies. Vertical ones have none. An affinity is positive where the anion lies below the neutral.", "neutrals_whose_search_was_refined_in_PBE0-D3(BJ)_in_dft": ["HfHCl2"]}, "checks_against_measurements": ["On 24 measured vertical ionisation energies of transition metals' compounds (d⁰ and d¹⁰ halides and oxides, metallocenes and two carbonyls), ωB97M-V is off by a mean of 0.22 eV (2.3%), which passes the limit of 5% that was set beforehand, as do its trends. It had no case like this one, so this counts as unchecked.", "On 23 measured adiabatic ionisation energies of transition metals' compounds (small oxides, carbonyls, Cp compounds and three monofluorides), ωB97M-V is off by a mean of 0.22 eV (2.9%), which passes the limit of 5% that was set beforehand, as do its trends. It had no case like this one, so this counts as unchecked.", "On 36 measured adiabatic electron affinities of transition metals' compounds (mostly oxides and carbonyls, with only two halides), ωB97M-V is off by a mean of 0.20 eV (9.8%), which passes the limit of 12% that was set beforehand, as do its trends. It had no case like this one, so this counts as unchecked.", "On 14 measured vertical detachment energies (two thirds of them of metal halides' closed-shell anions), ωB97M-V is off by a mean of 0.13 eV (2.7%), but that is too few to judge. It gave no value for 1 more. Its mean signed error is -2.0%, and its largest is 0.22 eV. Its differences between related molecules are 17% off, and 5 of the 5 that are clearly not zero have the right sign. The other methods' mean errors are PBE0-D3(BJ) 11.1% on 14, r²SCAN-D4 15.0% on 14, B2GP-PLYP-D3(BJ) 5.4% on 14, CCSD(T) 1.2% on 14.", "On 16 measured thresholds of dissociative ionisation (of halomethanes, three hydrides and three carbonyls), ωB97M-V is off by a mean of 0.25 eV (2.1%), which passes the limit of 3% that was set beforehand, as do its trends. It had no case like this one, so this counts as unchecked.", "Vertical affinities and the other thresholds have no check of their own."], "check_of_the_search": "120 of these molecules, of up to 25 atoms, were drawn at random and calculated again from other starts, with twice the search. Of 63 main-group ones, 59 kept their ionisation energies and adiabatic affinity within 0.05 eV (about 0.5% of an ionisation energy), and in 1 a value changed by over 0.2 eV or only one search found the ion. Of 57 with a transition metal, 54 kept their ionisation energies and adiabatic affinity within 0.05 eV (about 0.5% of an ionisation energy), and in none a value changed by over 0.2 eV or only one search found the ion.", "check_in_a_second_code": "Psi4 1.11 repeated ωB97M-V's single points for 56 small molecules drawn at random, from its own first guess and with no search for the electronic state. Of 99 adiabatic ionisation energies and affinities, 88 agree within 0.02 eV (about 0.2% of an ionisation energy, or 1% of an affinity), and 9 differ by over 0.1 eV. In 8 of those Psi4's total energies are the higher, as they would be if it stopped in a higher state. The median difference is 0.3 meV. ", "doubts": ["Some of these results are doubtful; see the notes after them."], "ionisation": {"vertical_ionisation_energy": {"eV": {"ωB97M-V": 11.29, "PBE0-D3(BJ)": 10.96, "r²SCAN-D4": 10.79, "B2GP-PLYP-D3(BJ)": 11.14, "CCSD(T)": 11.26}, "agreement": "They agree on its sign, and span 0.50 eV (4% of ωB97M-V's).", "of_which_eV": {"spin–orbit": 0.0}}, "adiabatic_ionisation_energy": {"the_ion_is": "rearranged", "eV": {"ωB97M-V": 9.21, "PBE0-D3(BJ)": 9.03, "r²SCAN-D4": 8.99, "B2GP-PLYP-D3(BJ)": 9.04, "CCSD(T)": 9.14}, "agreement": "They agree on its sign, and span 0.22 eV (2% of ωB97M-V's).", "of_which_eV": {"zero-point": 0.07, "spin–orbit": 0.0}}, "the_ion's_relaxation_from_the_neutral's_structure_in_ωB97M-V_eV": -2.14, "the_orbital_that_is_emptied_in_ωB97M-V": {"percent_on": {"H 1s": 65, "Hf 5d": 26, "beyond the free atoms' filled and partly filled shells": 5}, "rms_radius_Å": 1.7, "without_that_electron_it_is_a": "doublet"}, "notes": ["HfH2Cl2⁺ has 1 new H–H contact at a bonding distance (0.77 Å).", "A spectrum is unlikely to show the adiabatic value, since that form is so unlike the neutral, and a barrier may lie between them.", "In the search's def2-SVP, the lowest form with the neutral's bonds is a doublet 1.9 eV higher, which may not be a minimum."]}, "attachment": {"vertical_electron_affinity": {"eV": {"ωB97M-V": 0.68, "PBE0-D3(BJ)": 0.69, "r²SCAN-D4": 0.71, "B2GP-PLYP-D3(BJ)": 0.57, "CCSD(T)": 0.62}, "agreement": "They agree on its sign, and span 0.14 eV (21% of ωB97M-V's).", "of_which_eV": {"spin–orbit": 0.02}}, "adiabatic_electron_affinity": {"eV": {"ωB97M-V": 0.89, "PBE0-D3(BJ)": 0.89, "r²SCAN-D4": 0.93, "B2GP-PLYP-D3(BJ)": 0.8, "CCSD(T)": 0.86}, "agreement": "They agree on its sign, and span 0.13 eV (15% of ωB97M-V's).", "of_which_eV": {"zero-point": 0.06, "spin–orbit": -0.01}}, "anion's_vertical_detachment_energy": {"eV": {"ωB97M-V": 1.48, "PBE0-D3(BJ)": 1.48, "r²SCAN-D4": 1.54, "B2GP-PLYP-D3(BJ)": 1.38, "CCSD(T)": 1.4}, "agreement": "They agree on its sign, and span 0.16 eV (11% of ωB97M-V's).", "of_which_eV": {"spin–orbit": 0.01}}, "the_ion's_relaxation_from_the_neutral's_structure_in_ωB97M-V_eV": -0.18, "the_extra_electron's_orbital_in_the_relaxed_anion_in_ωB97M-V": {"percent_on": {"Hf 5d": 80, "Hf 6s": 9, "beyond the free atoms' filled and partly filled shells": 7}, "rms_radius_Å": 1.7, "without_that_electron_it_is_a": "singlet"}}, "breaking": {"a_threshold_is": "The least energy that an electron has to bring, for two parts at rest in their lowest forms. An ion can appear later than that, since no barrier or rate of breaking is calculated, and attachment happens only at the molecule's resonances, which aren't calculated either. A negative threshold means that the step gives out energy. To break a bond into neutrals or an ion pair, an electron usually has to excite the molecule first, which can take several eV more than the energy given. Only the breaks that are listed were calculated, and another, such as one within a ligand or the loss of H2 or HX, may need less.", "breaks": [{"parts": [{"species": "HfHCl2", "name": "dichlorohydridohafnium", "spins": {"HfHCl2": "doublet", "HfHCl2⁺": "singlet", "HfHCl2⁻": "singlet"}, "in_ωB97M-V_eV": {"adiabatic ionisation energy": 7.57, "adiabatic electron affinity": 1.05}}, {"species": "H", "name": "hydrogen atom", "spins": {"H": "doublet", "H⁺": "singlet", "H⁻": "singlet"}, "in_ωB97M-V_eV": {"adiabatic ionisation energy": 13.45, "adiabatic electron affinity": 0.76}}], "thresholds": [{"bond dissociation energy at 0 K": "HfH2Cl2 → HfHCl2 + H", "eV": {"ωB97M-V": 3.32, "PBE0-D3(BJ)": 3.17, "r²SCAN-D4": 3.21, "B2GP-PLYP-D3(BJ)": 3.23, "CCSD(T)": 3.3}, "agreement": "They agree on its sign, and span 0.15 eV (5% of ωB97M-V's).", "of_which_eV": {"zero-point": -0.21, "spin–orbit": 0.01}}, {"dissociative ionisation": "e⁻ + HfH2Cl2 → HfHCl2⁺ + H + 2 e⁻", "eV": {"ωB97M-V": 10.9, "PBE0-D3(BJ)": 10.72, "r²SCAN-D4": 10.79, "B2GP-PLYP-D3(BJ)": 10.79, "CCSD(T)": 10.89}, "agreement": "They agree on its sign, and span 0.18 eV (2% of ωB97M-V's).", "of_which_eV": {"zero-point": -0.16, "spin–orbit": 0.0}, "dissociation_energy_of_HfH2Cl2⁺_into_these_in_ωB97M-V_eV": 1.69}, {"dissociative ionisation": "e⁻ + HfH2Cl2 → HfHCl2 + H⁺ + 2 e⁻", "eV": {"ωB97M-V": 16.78, "PBE0-D3(BJ)": 16.81, "r²SCAN-D4": 16.81, "B2GP-PLYP-D3(BJ)": 16.81, "CCSD(T)": 16.9}, "agreement": "They agree on its sign, and span 0.12 eV (1% of ωB97M-V's).", "of_which_eV": {"zero-point": -0.21, "spin–orbit": 0.01}, "dissociation_energy_of_HfH2Cl2⁺_into_these_in_ωB97M-V_eV": 7.57}, {"dissociative attachment": "e⁻ + HfH2Cl2 → HfHCl2⁻ + H", "eV": {"ωB97M-V": 2.28, "PBE0-D3(BJ)": 2.16, "r²SCAN-D4": 2.16, "B2GP-PLYP-D3(BJ)": 2.17, "CCSD(T)": 2.11}, "agreement": "They agree on its sign, and span 0.17 eV (7% of ωB97M-V's).", "of_which_eV": {"zero-point": -0.27, "spin–orbit": -0.02}, "dissociation_energy_of_HfH2Cl2⁻_into_these_in_ωB97M-V_eV": 3.17}, {"dissociative attachment": "e⁻ + HfH2Cl2 → HfHCl2 + H⁻", "eV": {"ωB97M-V": 2.56, "PBE0-D3(BJ)": 2.59, "r²SCAN-D4": 2.53, "B2GP-PLYP-D3(BJ)": 2.72, "CCSD(T)": 2.58}, "agreement": "They agree on its sign, and span 0.19 eV (7% of ωB97M-V's).", "of_which_eV": {"zero-point": -0.21, "spin–orbit": 0.01}, "dissociation_energy_of_HfH2Cl2⁻_into_these_in_ωB97M-V_eV": 3.45}, {"ion pair": "e⁻ + HfH2Cl2 → HfHCl2⁺ + H⁻ + e⁻", "eV": {"ωB97M-V": 10.13, "PBE0-D3(BJ)": 10.14, "r²SCAN-D4": 10.11, "B2GP-PLYP-D3(BJ)": 10.28, "CCSD(T)": 10.16}, "agreement": "They agree on its sign, and span 0.17 eV (2% of ωB97M-V's).", "of_which_eV": {"zero-point": -0.16, "spin–orbit": 0.0}}]}, {"parts": [{"species": "HfH2Cl", "name": "chlorodihydridohafnium", "spins": {"HfH2Cl": "doublet", "HfH2Cl⁺": "singlet", "HfH2Cl⁻": "singlet"}, "in_ωB97M-V_eV": {"adiabatic ionisation energy": 7.4, "adiabatic electron affinity": 0.78}}, {"species": "Cl", "name": "chlorine atom", "spins": {"Cl": "doublet", "Cl⁺": "triplet", "Cl⁻": "singlet"}, "in_ωB97M-V_eV": {"adiabatic ionisation energy": 12.99, "adiabatic electron affinity": 3.59}}], "thresholds": [{"bond dissociation energy at 0 K": "HfH2Cl2 → HfH2Cl + Cl", "eV": {"ωB97M-V": 5.53, "PBE0-D3(BJ)": 5.47, "r²SCAN-D4": 5.54, "B2GP-PLYP-D3(BJ)": 5.55, "CCSD(T)": 5.51}, "agreement": "They agree on its sign, and span 0.08 eV (1% of ωB97M-V's).", "of_which_eV": {"zero-point": -0.12, "spin–orbit": -0.03}}, {"dissociative ionisation": "e⁻ + HfH2Cl2 → HfH2Cl⁺ + Cl + 2 e⁻", "eV": {"ωB97M-V": 12.94, "PBE0-D3(BJ)": 12.87, "r²SCAN-D4": 13.0, "B2GP-PLYP-D3(BJ)": 12.95, "CCSD(T)": 12.93}, "agreement": "They agree on its sign, and span 0.13 eV (1% of ωB97M-V's).", "of_which_eV": {"zero-point": -0.04, "spin–orbit": -0.04}, "dissociation_energy_of_HfH2Cl2⁺_into_these_in_ωB97M-V_eV": 3.73}, {"dissociative ionisation": "e⁻ + HfH2Cl2 → HfH2Cl + Cl⁺ + 2 e⁻", "eV": {"ωB97M-V": 18.52, "PBE0-D3(BJ)": 18.44, "r²SCAN-D4": 18.57, "B2GP-PLYP-D3(BJ)": 18.44, "CCSD(T)": 18.41}, "agreement": "They agree on its sign, and span 0.16 eV (1% of ωB97M-V's).", "of_which_eV": {"zero-point": -0.12, "spin–orbit": -0.01}, "dissociation_energy_of_HfH2Cl2⁺_into_these_in_ωB97M-V_eV": 9.31}, {"dissociative attachment": "e⁻ + HfH2Cl2 → HfH2Cl⁻ + Cl", "eV": {"ωB97M-V": 4.75, "PBE0-D3(BJ)": 4.72, "r²SCAN-D4": 4.75, "B2GP-PLYP-D3(BJ)": 4.85, "CCSD(T)": 4.62}, "agreement": "They agree on its sign, and span 0.23 eV (5% of ωB97M-V's).", "of_which_eV": {"zero-point": -0.17, "spin–orbit": -0.04}, "dissociation_energy_of_HfH2Cl2⁻_into_these_in_ωB97M-V_eV": 5.64}, {"dissociative attachment": "e⁻ + HfH2Cl2 → HfH2Cl + Cl⁻", "eV": {"ωB97M-V": 1.95, "PBE0-D3(BJ)": 1.95, "r²SCAN-D4": 1.97, "B2GP-PLYP-D3(BJ)": 2.04, "CCSD(T)": 1.99}, "agreement": "They agree on its sign, and span 0.09 eV (5% of ωB97M-V's).", "of_which_eV": {"zero-point": -0.12, "spin–orbit": 0.01}, "dissociation_energy_of_HfH2Cl2⁻_into_these_in_ωB97M-V_eV": 2.84}, {"ion pair": "e⁻ + HfH2Cl2 → HfH2Cl⁺ + Cl⁻ + e⁻", "eV": {"ωB97M-V": 9.35, "PBE0-D3(BJ)": 9.35, "r²SCAN-D4": 9.43, "B2GP-PLYP-D3(BJ)": 9.44, "CCSD(T)": 9.4}, "agreement": "They agree on its sign, and span 0.09 eV (1% of ωB97M-V's).", "of_which_eV": {"zero-point": -0.04, "spin–orbit": 0.0}}]}], "notes": ["In ωB97M-V the lowest dissociative ionisation here is e⁻ + HfH2Cl2 → HfHCl2⁺ + H + 2 e⁻, at 10.90 eV. It's the lowest in the other methods too.", "In ωB97M-V the lowest dissociative attachment here is e⁻ + HfH2Cl2 → HfH2Cl + Cl⁻, at 1.95 eV. It's the lowest in the other methods too."]}, "structures": [{"species": "HfH2Cl2", "spin": "singlet", "starts_relaxed": {"by the learned potential": 16, "by DFT": 5}, "in_ωB97X-D3(BJ)": {"parts": [{"part": "Hf", "count": 1, "Hirshfeld_charge_e": 0.68}, {"part": "H", "count": 2, "distances_Å": {"Hf–H": 1.836}, "Hirshfeld_charge_e": -0.17}, {"part": "Cl", "count": 2, "distances_Å": {"Hf–Cl": 2.319}, "Hirshfeld_charge_e": -0.17}], "angles_degrees": {"Cl–Hf–Cl": [116], "Cl–Hf–H": [108], "H–Hf–H": [108]}, "zero_point_energy_eV": 0.396, "harmonic_wavenumbers_cm⁻¹": "91 267 376 391 499 555 630 1770 1801", "atoms_Å": "Hf 0.000 0.000 0.000; H -0.150 1.375 -1.208; H -1.030 0.425 1.459; Cl 2.213 -0.134 0.682; Cl -0.864 -1.922 -0.968"}}, {"species": "HfH2Cl2⁺", "spin": "doublet", "⟨S²⟩_in_ωB97M-V": 0.75, "starts_relaxed": {"by the learned potential": 22, "by DFT": 11}, "in_ωB97X-D3(BJ)": {"parts": [{"part": "Hf", "count": 1, "Hirshfeld_charge_e": 0.9, "Hirshfeld_spin": 0.94}, {"part": "H", "count": 1, "distances_Å": {"Hf–H": 2.337}, "Hirshfeld_charge_e": 0.1, "Hirshfeld_spin": 0.02}, {"part": "H", "count": 1, "distances_Å": {"Hf–H": 2.385}, "Hirshfeld_charge_e": 0.1, "Hirshfeld_spin": 0.02}, {"part": "Cl", "count": 2, "distances_Å": {"Hf–Cl": 2.25}, "Hirshfeld_charge_e": -0.05, "Hirshfeld_spin": 0.01}], "angles_degrees": {"Cl–Hf–Cl": [113], "Cl–Hf–H": [113, 117, 118, 123], "H–Hf–H": [19]}, "zero_point_energy_eV": 0.466, "harmonic_wavenumbers_cm⁻¹": "87 95 110 303 443 448 879 1067 4086", "atoms_Å": "Hf 0.000 0.000 0.000; H 1.046 -2.009 -0.576; H 0.785 -1.853 -1.279; Cl 1.459 1.625 0.543; Cl -1.734 -0.142 1.428"}}, {"species": "HfH2Cl2⁻", "spin": "doublet", "⟨S²⟩_in_ωB97M-V": 0.75, "starts_relaxed": {"by the learned potential": 22, "by DFT": 9}, "in_ωB97X-D3(BJ)": {"parts": [{"part": "Hf", "count": 1, "Hirshfeld_charge_e": 0.2, "Hirshfeld_spin": 0.89}, {"part": "H", "count": 2, "distances_Å": {"Hf–H": 1.899}, "Hirshfeld_charge_e": -0.25, "Hirshfeld_spin": 0.02}, {"part": "Cl", "count": 2, "distances_Å": {"Hf–Cl": 2.429}, "Hirshfeld_charge_e": -0.35, "Hirshfeld_spin": 0.03}], "angles_degrees": {"Cl–Hf–Cl": [140], "Cl–Hf–H": [99], "H–Hf–H": [126]}, "zero_point_energy_eV": 0.337, "harmonic_wavenumbers_cm⁻¹": "47 179 305 312 453 507 522 1525 1580", "atoms_Å": "Hf 0.000 0.000 0.000; H -0.004 1.243 -1.436; H -0.965 0.178 1.626; Cl 2.241 0.397 0.851; Cl -1.310 -1.767 -1.032"}}], "notes_on_the_results": {"doubts": ["In ωB97M-V, HfH2Cl⁻ is a mixture of spins (⟨S²⟩ is 0.19, against 0.00 for a pure singlet), and no energy is corrected for that."]}, "run_times": ["search over shapes, conformers and spins, with the learned potential OrbMol-v2, 2 runs (4 to 5 atoms): 13 to 14 s each on 4 vCPUs (AMD EPYC).", "ωB97X-D3(BJ) relaxations of a neutral species, with its vibrations, and its single points in four functionals and with spin–orbit coupling, and its ions at that structure, its Hartree–Fock orbitals and its dipole in small fields, in PySCF, 5 runs (1 to 5 atoms): 6 to 391 s each on 4 vCPUs (AMD EPYC, Intel Xeon).", "CCSD(T) in a quadruple-zeta basis, in PySCF, 15 runs (4 to 5 atoms): 50 to 605 s each on 8 vCPUs (AMD EPYC, Intel Xeon).", "search over the ions' shapes, conformers and spins, with the learned potential OrbMol-v2, 3 runs (4 to 5 atoms): 23 to 31 s each on 4 vCPUs (AMD EPYC).", "ωB97X-D3(BJ) relaxations of a cation, with its vibrations, and its single points in four functionals and with spin–orbit coupling, in PySCF, 5 runs (1 to 5 atoms): 4 to 448 s each on 4 vCPUs (AMD EPYC).", "ωB97X-D3(BJ) relaxations of an anion, with its vibrations, and its single points in four functionals and with spin–orbit coupling, in PySCF, 5 runs (1 to 5 atoms): 4 to 629 s each on 4 vCPUs (AMD EPYC).", "CCSD(T) in a quadruple-zeta basis, in PySCF, 6 runs (1 atoms): 4 to 10 s each on 4 vCPUs (AMD EPYC)."]}